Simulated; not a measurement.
{"formula": "BaAgF4", "space_group": "C2/c", "property": "a calculation that gave no result", "of": {"calculation": "magnetocrystalline anisotropy", "settings": {"functional": "r2SCAN", "self-consistent": false}}, "method": {"name": "magnetocrystalline anisotropy, for the crystal as relaxed in r²SCAN", "program": "dft"}, "notes": ["The remaining notes are on the crystal's structure and ground state.", "r²SCAN can choose the wrong magnetic order, or give one to a crystal that really has none."], "caution": "The crystal's structure or ground state is in some doubt; see the notes after the results.", "structure": {"cell": {"a": 10.943, "b": 4.764, "c": 7.81, "beta": 105.99}, "sites": [["Ag", "4c", 0.25, 0.25, 0], ["Ba", "4e", 0, 0.2572, 0.25], ["F", "8f", 0.0501, 0.2474, 0.9341], ["F", "8f", 0.2444, 0.0943, 0.3365]], "relaxed_in": "r²SCAN", "starting_structure": "a calculated one from the Alexandria database"}, "ground_state": {"method": "r²SCAN", "program": "dft", "energy_above_hull_meV_per_atom": 43, "magnetic_order": "ferromagnetic", "kind_of_order_is_decided_in_this_method": false}, "notes_on_the_results": {"notes": ["The anisotropy is not settled, since second variation couldn't be solved, and self-consistent runs alone aren't made for an order of so low a symmetry. The finest k-mesh has 50 points, with a smearing of 0.05 eV.", "The remaining notes are on the crystal's structure and ground state.", "The crystal lies 43 meV per atom above another structure of this formula, one from OQMD in space group I4/mcm.", "The magnetic order is undecided, since the lowest states are too close to rank with confidence.", "Without a U, the gap in r²SCAN of a compound with moments on an open d shell can be several times too narrow."]}, "run_times": {"this_calculation": ["r²SCAN single point with force-theorem magnetic anisotropy, stopped by an error (12 atoms, 50 k-points, spin-polarised): 18 s on 16 vCPUs (AMD EPYC).", "r²SCAN single point (12 atoms, 50 k-points, spin-polarised): 23 s on 4 vCPUs (AMD EPYC).", "pymatgen, Ewald sums of magnetic dipoles: 1 s on 4 vCPUs (AMD EPYC).", "Together these used 6.4 vCPU-minutes."]}}